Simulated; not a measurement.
{"formula": "NaNd(SO4)2·H2O", "space_group": "P3_121", "property": "refractive index and optical absorption", "method": {"name": "r²SCAN by independent particles, moved to HSE06's gap, without excitons, local fields, phonons or spin–orbit coupling", "program": "our DFT code"}, "notes": ["The 4f electrons of Nd are held in the core, so every transition from or to them is missing, and the real crystal can absorb light below these onsets.", "The onsets share the error of HSE06's gap. In our tests on 19 crystals other than halides to which it gave over 6 eV, HSE06 missed the measured gap, mostly an edge of absorption, by 0.65 eV on average, and was usually too narrow.", "The remaining notes are on the crystal's structure and ground state.", "Nd is calculated as trivalent, with its 4f electrons held in the core, so their moment and levels are left out. Its PAW file is pslibrary's, regenerated with an added f projector that was set by agreement with VASP.", "The gap in r²SCAN is usually too narrow, but the 4f levels that are left out, above all Pr's and Tb's, can really lie inside a wide gap, and make the real one narrower still."], "values": {"refractive_index_at_long_wavelengths": 1.6, "electronic_permittivity": 2.57, "refractive_index_at_589_nm": 1.62, "refractive_index_at_589_nm_by_polarisation": {"across c": 1.6, "along c": 1.64}, "birefringence_at_long_wavelengths": 0.035, "birefringence_at_589_nm": 0.037, "abbe_number": 74, "onset_of_direct_absorption_at_1_per_μm_eV": 8.18, "onset_above_band_gap_eV": 0.39, "onset_of_direct_absorption_at_10_per_μm_eV": 8.3, "direct_absorption_at_589_nm_per_μm": 0, "efficiency_of_an_ideal_solar_cell_0.5_μm_thick_by_direct_absorption_percent": 0.0}, "measured": ["Measured: refractive index 1.578 (at 589 nm, middle principal value).", "Measured: refractive index 1.62 (at 589 nm, greatest principal value)."], "structure": {"cell": {"a": 6.985, "c": 12.846}, "sites": [["Na", "3a", 0.4738, 0, "1/3"], ["Nd", "3b", 0.4356, 0, "5/6"], ["H", "6c", 0.0532, 0.9516, 0.5361], ["S", "6c", 0.0125, 0.4553, 0.4107], ["O", "3b", 0.081, 0, "5/6"], ["O", "6c", 0.1209, 0.6195, 0.8476], ["O", "6c", 0.1304, 0.391, 0.989], ["O", "6c", 0.1336, 0.6429, 0.338], ["O", "6c", 0.1653, 0.4093, 0.4708]], "relaxed_in": "r²SCAN", "starting_structure": "a measured one from the Crystallography Open Database"}, "ground_state": {"method": "r²SCAN", "program": "our DFT code", "energy_above_hull_meV_per_atom": 0, "magnetic_order_without_4f_moments": "none"}, "notes_on_the_results": {"notes": ["Every transition is moved up by 1.17 eV, which makes the least direct gap 7.79 eV, as in HSE06. That is also its band gap.", "The transition across r²SCAN's least direct gap, at Γ, is forbidden or nearly so: its Kane energy 2|p|²/m is under 0.01 eV. The first transition at that point whose mean Kane energy is 1 eV or more lies 0.47 eV higher.", "Direct absorption that is under 1 per μm, but can still matter in a thick piece, begins at the least direct gap of 7.79 eV.", "The polarisations' onsets lie close together: their spread, from where one reaches 1 per μm to where all do, is 0.05 eV.", "Up to 15 eV, the mean ε₂, smoothed, has peaks of 2.3 at 9.1 eV, 4.1 at 11.5 eV and 2.8 at 14.2 eV."], "on_the_method": {"known_error": "We have no test with 4f electrons held in the core, and in our tests on 54 other crystals with direct gaps over 1.2 eV, it missed the refractive index measured below the gap by 3% on average."}}, "run_times": {"this_property": ["Our DFT code, HSE06 single point with band energies (45 atoms, 18 k-points, bands at 2 k-points): 8.0 min on 16 vCPUs (Intel Xeon).", "Our DFT code, r²SCAN single point with independent-particle optics (45 atoms, 36 k-points, 153 empty bands): 15 min on 4 vCPUs (AMD EPYC).", "Our DFT code, r²SCAN single point with independent-particle optics (45 atoms, 36 k-points, 1 k-point for the optics, 108 empty bands): 26 s on 16 vCPUs (AMD EPYC).", "Together these used 3.2 vCPU-hours."]}}